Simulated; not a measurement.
{"formula": "LaY4Rh5", "space_group": "P4/mmm", "property": "Bader charges", "method": {"name": "r²SCAN, with Bader's analysis of the density", "program": "our DFT code", "known_error": "In our tests on over 100 crystals, our DFT code's and VASP's mean charges of an element differed by 0.01 e in the median, and by about 0.3 e at most, in perchlorates, where our DFT code's match a calculation with all the electrons."}, "notes": ["Sites are numbered by element in the order of the structure's list, and are given only where an element's atoms differ by 0.05 e or more.", "A Bader charge is not an oxidation state: in a salt it's usually smaller, and in an alloy it also counts how the atoms share the space.", "Our own script averages the atoms' charges, and gives any maximum of the density on a bond between two like atoms of a non-metal or metalloid to those atoms.", "Electrons between the atoms, as in an electride, count as an atom's unless the density has a maximum there."], "values": {"mean_charges_e": {"La": 1.29, "Y": 1.62, "Rh": -1.55}, "charges_of_unlike_sites_e": {"Rh1": -1.61, "Rh2": -1.47, "Rh3": -1.6}, "mean_basin_volumes_Å3": {"La": 20.5, "Y": 14.6, "Rh": 25.3}}, "structure": {"cell": {"a": 3.423, "c": 17.508}, "sites": [["La", "1a", 0, 0, 0], ["Y", "2g", 0, 0, 0.2054], ["Y", "2g", 0, 0, 0.4019], ["Rh", "1d", 0.5, 0.5, 0.5], ["Rh", "2h", 0.5, 0.5, 0.1103], ["Rh", "2h", 0.5, 0.5, 0.3043]], "relaxed_in": "r²SCAN", "starting_structure": "a calculated one from the Alexandria database"}, "ground_state": {"method": "r²SCAN", "program": "our DFT code", "energy_above_hull_meV_per_atom": 42, "magnetic_order": "none"}, "run_times": {"this_property": ["Our DFT code, r²SCAN single point with Bader charges (10 atoms, 400 k-points): 31 s on 4 vCPUs (AMD EPYC)."]}}